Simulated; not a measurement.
{"formula": "CdS", "space_group": "F-43m", "property": "a dopant's or impurity's charge states, levels and formation energy", "of": {"defect": "Ru on Cd's site"}, "series": ["Guests on Cd's site in CdS (F-43m)", "Ru on Cd's site in different crystals"], "results": {"r²SCAN": {"method": {"name": "r²SCAN supercell at one k-point, searched from several starting structures in PBEsol, corrected for its size, and set against HSE06's band edges, with the energies of the states that are stable or nearly so from a larger supercell of 128 atoms", "program": "VASP 6.6.1 for the supercells and the alignment of the band edges, and our DFT code for the host's permittivities, gap in HSE06 and competing phases, with our own scripts for the search, the relaxations and the size correction", "known_error": "As it's run here, against 33 measured levels of 4d and 5d metals on a site (21 in Si or Ge), this method was 0.18 eV off on average, or 14% of the gap (35% at worst), and mostly too high, where guessing mid-gap is 26% off. Any that it didn't find in the gap (5) count as at its edge. That passed our mark. The tests of the method as it's run here weren't blind: the calculation, and our rules for which values count, were refined after results on those cases had been seen, though nothing was fitted to them. Formation energies were checked only for 8 interstitial 3d metals in Si, and were 0.43 eV (16%) from measured ones on average, and mostly too low.", "formation_energies": "They are VASP's, all raised by 0.03 eV, which is our DFT code's difference from it on single points at a charge of +1, each with its own elements. That is because VASP's PAW files here are lighter."}, "values": {"host_band_gap_in_HSE06_eV": 2.11, "stable_charges": [2, 1, 0], "transition_levels": [{"charges": "+2/+1", "above_valence_band_eV": 0.84, "below_conduction_band_eV": 1.27}, {"charges": "+1/0", "above_valence_band_eV": 1.36, "below_conduction_band_eV": 0.75}], "formation_energy_with_fermi_level_at_valence_band_top_eV": {"+3": 0.62, "+2": 0.27, "+1": 1.11, "0": 2.47, "-1": 4.68}, "formation_energy_with_fermi_level_in_mid_gap_eV": 2.17, "growth_for_these_energies": {"favours_the_defect": "most", "chemical_potentials_from_elements_at_0_K_eV": {"Ru": 0.0, "Cd": -0.56}, "in_equilibrium_with": ["elemental Ru", "solid RuS₂ from the Materials Project"]}, "unpaired_electrons": {"+2": 0, "+1": 1, "0": null}}, "bader_charges": {"method": "Bader's partition of r²SCAN's density in our DFT code, on VASP's structures and spins, in units of e. They are usually much smaller than formal charges.", "by_the_cell's_charge": {"+2": {"guest": 0.86, "atom_that_it_replaces": 0.94, "nearest_neighbours": [{"element": "S", "count": 4, "mean_charge": -0.71, "in_the_perfect_crystal": -0.94}]}, "+1": {"guest": 0.8, "atom_that_it_replaces": 0.94, "nearest_neighbours": [{"element": "S", "count": 4, "mean_charge": -0.79, "in_the_perfect_crystal": -0.94}]}, "0": {"guest": 0.82, "atom_that_it_replaces": 0.94, "nearest_neighbours": [{"element": "S", "count": 4, "mean_charge": -0.91, "in_the_perfect_crystal": -0.94}]}}}, "second_code": {"method": "Our DFT code repeated the stable states in r²SCAN as single points on VASP's structures and spins, with its own PAW files and its own energies of the elements. It then searched each for a lower electronic state, with the spin free and the atoms held. The structures, the band edges, any change in a larger supercell and any hydrogen-like estimate are taken from the first calculation, so those aren't checked.", "levels_above_valence_band": {"(+2/+1)": {"VASP_eV": 0.84, "dft_eV": 0.86, "difference_as_percent_of_the_gap": 0.8}, "(+1/0)": {"VASP_eV": 1.36, "dft_eV": 1.33, "difference_as_percent_of_the_gap": -1.2}}, "formation_energy_from_the_elements_in_mid_gap": {"VASP_eV": 2.7, "dft_eV": 2.73, "difference_as_percent": 1.0}, "search_by_charge": {"+2": "It found no state more than 0.05 eV lower.", "+1": "It found no state more than 0.05 eV lower.", "0": "It found no state more than 0.05 eV lower."}}, "g0w0": {"method": "Our DFT code ran G₀W₀ from r²SCAN, without spin–orbit coupling, on the host's own cell, with a k-mesh of 4×4×4, and on the defect's closed shells, with the supercell's 54 sites and one k-point. A closed shell's quasiparticle gives the level with the atoms held, and our own code corrects that for the cell's size, taking its charge as a point. VASP's energy of the relaxation that follows is added where an electron leaves, and subtracted where one arrives. A level that takes several electrons at once is the mean of its steps. These levels weren't converged in the cell's size or checked against measurements, and a d or f level can depend strongly on the functional from which G₀W₀ starts.", "host's_gap_eV": 2.37, "levels": {"(+2/+1)": {"r²SCAN's_level_as_percent_of_HSE06's_gap": 40, "G₀W₀'s_level_above_its_valence_band_eV": 1.04, "as_percent_of_its_gap": 44, "steps": [{"from_charge": 2, "to_charge": 1, "G₀W₀'s_level_with_the_atoms_held_eV": 1.43, "r²SCAN's_relaxation_energy_eV": 0.29, "further_fall_to_the_orientation_as_found_eV": 0.17, "note": "That relaxation is to the final state as relaxed again from its copy nearest the initial structure. The further fall is probably an artefact of this supercell and its k-point. It enters the level as a relaxation does, since the larger supercell's change counts from the orientation as found.", "change_in_a_larger_supercell_eV": 0.07}]}}}}, "HSE06": {"method": {"name": "HSE06 supercell at one k-point, with the atoms relaxed from where r²SCAN left them after a search in PBEsol, and corrected for its size, with r²SCAN's changes of energy in a larger supercell of 128 atoms", "program": "Our DFT code, after the semilocal runs in VASP 6.6.1, with our own scripts for the search, the relaxations and the size correction", "known_error": "As it's run here, against 33 measured levels of 4d and 5d metals on a site (21 in Si or Ge), this method was 0.12 eV off on average, or 10% of the gap (32% at worst), and mostly too high, where guessing mid-gap is 26% off. Any that it didn't find in the gap (6) count as at its edge. That passed our mark. The tests of the method as it's run here weren't blind: the calculation, and our rules for which values count, were refined after results on those cases had been seen, though nothing was fitted to them."}, "values": {"host_band_gap_eV": 2.11, "stable_charges": [2, 1, 0], "transition_levels": [{"charges": "+2/+1", "above_valence_band_eV": 0.73, "below_conduction_band_eV": 1.38}, {"charges": "+1/0", "above_valence_band_eV": 1.08, "below_conduction_band_eV": 1.03}], "capture_of_a_carrier": {"charge_before": 2, "captures": "electron", "zero_phonon_line_eV": 1.38, "relaxation_energy_eV": 0.49, "mean_phonon_energy_meV": 31, "huang_rhys_factor": 15.5, "classical_barrier_to_nonradiative_capture_eV": 0.41, "emission_peak_if_radiative_eV": 0.89, "emission_width_at_300_K_eV": 0.4}}}, "DD-RSH-CAM": {"method": {"name": "DD-RSH-CAM supercell at one k-point, with the atoms relaxed from where r²SCAN left them after a search in PBEsol, and corrected for its size, with r²SCAN's changes of energy in a larger supercell of 128 atoms", "program": "Our DFT code, after the semilocal runs in VASP 6.6.1, with our own scripts for the search, the relaxations and the size correction", "known_error": "As it's run here, against 31 measured levels of 4d and 5d metals on a site (21 in Si or Ge), this method was 0.17 eV off on average, or 13% of the gap (32% at worst), and mostly too high, where guessing mid-gap is 25% off. Any that it didn't find in the gap (6) count as at its edge. That passed our mark. It gave no value for 2 more. The tests of the method as it's run here weren't blind: the calculation, and our rules for which values count, were refined after results on those cases had been seen, though nothing was fitted to them."}, "values": {"host_band_gap_eV": 2.68, "stable_charges": [2, 1, 0], "transition_levels": [{"charges": "+2/+1", "above_valence_band_eV": 0.89, "below_conduction_band_eV": 1.79}, {"charges": "+1/0", "above_valence_band_eV": 0.9, "below_conduction_band_eV": 1.78}]}}}, "formation_energy_from_the_elements_in_mid_gap": {"about": "The guest comes from its element at 0 K, and any atom that it replaces returns to its own, so no compound limits their chemical potentials. The Fermi level is in the middle of HSE06's gap, and each method has its own lowest charge there. The elements have r²SCAN's structures and magnetic orders in each method, but for weak moments and moves worth under 0.05 eV, and any change that r²SCAN found in a larger supercell is added in each. Unless it's noted otherwise, the r²SCAN and rev-vdW-DF2 values are VASP's, shifted by our DFT code's difference from it on single points in r²SCAN. The HSE06 value comes from the same code and supercells as its levels, with no dispersion forces. The rev-vdW-DF2 value comes from single points in VASP on r²SCAN's structures and spins, at each charge within 0.5 eV of the lowest in r²SCAN. HSE06's and rev-vdW-DF2's formation energies haven't been checked against measurements. HSE06's value rests on elemental Ru, and a hybrid is poorly suited to a metal with partly filled d bands.", "r²SCAN": {"program": "VASP, shifted towards our DFT code", "charge": 1, "energy_eV": 2.73}, "HSE06": {"program": "our DFT code", "charge": 1, "energy_eV": 2.39, "by_charge_with_fermi_level_at_valence_band_top_eV": {"+2": 0.61, "+1": 1.34, "0": 2.42}}, "rev-vdW-DF2": {"program": "VASP, shifted towards our DFT code", "charge": 1, "energy_eV": 2.78}, "agreement": {"on_the_sign": "they agree", "spread_eV": 0.39, "spread_as_percent_of_the_mean_size": 15}}, "explaining_quantities": {"about": "These are for the first supercell, and the charges that came out stable, except those whose energy is only an estimate. Each functional relaxes from the last one's structure, and stops once it's predicted to gain under 8 meV more (16 in r²SCAN, after its first step), so distances may be a few hundredths of an Å off its own minimum, or still the last one's. One k-point can split bonds that should be equal, by as much as 6% for a soft centre in a narrow gap, and so a splitting of that size doesn't show a real distortion. A guest's move off its site may be false too. Orbitals are Kohn–Sham ones at the supercell's one k-point, which misses the band edges, and count from that functional's own valence-band top with no correction for the cell's charge, so they aren't transition levels. The nearest atoms needn't all be bonded.", "host_band_edges_on_r²SCAN's_structure_with_the_mean_potentials_aligned": {"r²SCAN": {"valence_band_top_eV": 0.0, "conduction_band_bottom_eV": 1.53}, "HSE06": {"valence_band_top_eV": -0.39, "conduction_band_bottom_eV": 1.72}}, "host_static_permittivity_in_r²SCAN_principal_values": [9.1, 9.1, 9.1], "r²SCAN": {"moments_and_shares": "within VASP's atomic spheres", "nearest_atoms_of_the_replaced_atom_Å": {"S": [2.54, 2.54, 2.55, 2.55]}, "by_charge": {"+2": {"no_atom_moved_in_this_functional": true, "nearest_atoms_Å": {"S": [2.24, 2.25, 2.25, 2.25]}, "guest_off_its_site_Å": 0.04, "largest_move_of_a_host_atom_Å": 0.33, "the_cell's_moment_μB": 0, "highest_filled_orbital": {"eV": 0.0, "percent_on_the_guest": 50}, "lowest_empty_orbital": {"eV": 1.12, "percent_on_the_guest": 61}}, "+1": {"nearest_atoms_Å": {"S": [2.3, 2.3, 2.32, 2.34]}, "guest_off_its_site_Å": 0.09, "largest_move_of_a_host_atom_Å": 0.31, "the_cell's_moment_μB": 1, "moment_on_the_guest_μB": 0.67, "highest_filled_orbital": {"eV": 0.63, "percent_on_the_guest": 60}, "lowest_empty_orbital": {"eV": 1.39, "percent_on_the_guest": 65}}, "0": {"is_settled": false, "nearest_atoms_Å": {"S": [2.44, 2.44, 2.45, 2.45]}, "guest_off_its_site_Å": 0.02, "largest_move_of_a_host_atom_Å": 0.12, "the_cell's_moment_μB": 4, "moment_on_the_guest_μB": 2.93, "highest_filled_orbital": {"eV": 1.04, "percent_on_the_guest": 84}, "lowest_empty_orbital": {"eV": 1.59, "percent_on_the_guest": 86}}}}, "HSE06": {"moments_and_shares": "Hirshfeld's and Voronoi's, in our DFT code", "nearest_atoms_of_the_replaced_atom_Å": {"S": [2.54, 2.54, 2.55, 2.55]}, "by_charge": {"+2": {"nearest_atoms_Å": {"S": [2.24, 2.25, 2.25, 2.25]}, "guest_off_its_site_Å": 0.03, "largest_move_of_a_host_atom_Å": 0.32, "the_cell's_moment_μB": 0, "highest_filled_orbital": {"eV": -0.15, "percent_on_the_guest": 13}, "lowest_empty_orbital": {"eV": 1.79, "percent_on_the_guest": 43}}, "+1": {"no_atom_moved_in_this_functional": true, "nearest_atoms_Å": {"S": [2.3, 2.3, 2.32, 2.34]}, "guest_off_its_site_Å": 0.09, "largest_move_of_a_host_atom_Å": 0.31, "the_cell's_moment_μB": 1, "moment_on_the_guest_μB": 0.7, "highest_filled_orbital": {"eV": 0.45, "percent_on_the_guest": 38}, "lowest_empty_orbital": {"eV": 2.09, "percent_on_the_guest": 48}}, "0": {"nearest_atoms_Å": {"S": [2.47, 2.47, 2.47, 2.47]}, "guest_off_its_site_Å": 0.02, "largest_move_of_a_host_atom_Å": 0.09, "the_cell's_moment_μB": 4, "moment_on_the_guest_μB": 3.09, "highest_filled_orbital": {"eV": 0.53, "percent_on_the_guest": 64}, "lowest_empty_orbital": {"eV": 2.58, "percent_on_the_guest": 74}}}}, "DD-RSH-CAM": {"moments_and_shares": "Hirshfeld's and Voronoi's, in our DFT code", "nearest_atoms_of_the_replaced_atom_Å": {"S": [2.54, 2.54, 2.55, 2.55]}, "by_charge": {"+2": {"nearest_atoms_Å": {"S": [2.23, 2.23, 2.24, 2.24]}, "guest_off_its_site_Å": 0.03, "largest_move_of_a_host_atom_Å": 0.33, "the_cell's_moment_μB": 0, "highest_filled_orbital": {"eV": -0.2, "percent_on_the_guest": 3}, "lowest_empty_orbital": {"eV": 2.46, "percent_on_the_guest": 42}}, "+1": {"nearest_atoms_Å": {"S": [2.29, 2.29, 2.33, 2.35]}, "guest_off_its_site_Å": 0.1, "largest_move_of_a_host_atom_Å": 0.31, "the_cell's_moment_μB": 1, "moment_on_the_guest_μB": 0.78, "highest_filled_orbital": {"eV": 0.19, "percent_on_the_guest": 30}, "lowest_empty_orbital": {"eV": 2.78, "percent_on_the_guest": 49}}, "0": {"nearest_atoms_Å": {"S": [2.49, 2.49, 2.49, 2.5]}, "guest_off_its_site_Å": 0.02, "largest_move_of_a_host_atom_Å": 0.07, "the_cell's_moment_μB": 4, "moment_on_the_guest_μB": 3.26, "highest_filled_orbital": {"eV": 0.26, "percent_on_the_guest": 57}, "lowest_empty_orbital": {"eV": 3.59, "percent_on_the_guest": 36}}}}}, "structure": {"host": {"relaxed_in": "r²SCAN", "relaxed_by": "our DFT code", "cell": {"a": 5.878}, "sites": [["Cd", "4a", 0, 0, 0], ["S", "4c", 0.25, 0.25, 0.25]], "starting_structure": "a measured one from the Crystallography Open Database"}, "defect_in_r²SCAN": {"supercell_vectors_Å": [[-8.816, 0.0, 8.816], [0.0, 8.816, 8.816], [-8.816, 8.816, 0.0]], "the_16_nearest_atoms_from_the_guest_by_charge_Å": {"+2": [["S", 1.28, 1.33, 1.28], ["S", -1.28, 1.34, -1.28], ["S", 1.31, -1.27, -1.31], ["S", -1.32, -1.27, 1.3], ["Cd", 2.95, -2.91, 0.05], ["Cd", 0.05, -2.91, 2.95], ["Cd", -2.96, -2.92, -0.06], ["Cd", -0.06, -2.92, -2.96], ["Cd", -2.95, -0.01, -2.95], ["Cd", 2.96, -0.02, 2.96], ["Cd", 2.95, 0.08, -2.97], ["Cd", -2.97, 0.08, 2.95], ["Cd", 2.95, 2.99, -0.07], ["Cd", -0.07, 2.99, 2.95], ["Cd", -2.96, 3.0, 0.07], ["Cd", 0.07, 3.0, -2.96]], "+1": [["S", 1.3, -1.38, -1.29], ["S", -1.29, -1.38, 1.3], ["S", 1.41, 1.18, 1.42], ["S", -1.41, 1.2, -1.42], ["Cd", 2.94, 2.83, 0.01], ["Cd", 0.01, 2.83, 2.94], ["Cd", -2.95, 2.83, -0.02], ["Cd", -0.01, 2.84, -2.95], ["Cd", -2.92, -0.05, 2.92], ["Cd", 2.92, -0.05, -2.92], ["Cd", -2.91, -2.99, -0.03], ["Cd", 2.92, -2.99, 0.03], ["Cd", -0.03, -2.99, -2.92], ["Cd", 0.03, -2.99, 2.92], ["Cd", -2.99, -0.12, -2.99], ["Cd", 2.99, -0.13, 2.99]], "0, not settled": [["S", -1.42, 1.41, -1.4], ["S", 1.42, 1.42, 1.4], ["S", 1.43, -1.4, -1.41], ["S", -1.44, -1.4, 1.4], ["Cd", -0.01, -2.9, 2.92], ["Cd", 0.0, -2.9, -2.93], ["Cd", 2.93, -2.92, 0.0], ["Cd", 2.91, 0.02, -2.93], ["Cd", -2.92, 0.02, 2.92], ["Cd", -2.93, -2.92, -0.01], ["Cd", 2.92, 0.04, 2.93], ["Cd", -2.93, 0.04, -2.93], ["Cd", 0.0, 2.95, 2.92], ["Cd", 2.92, 2.96, 0.0], ["Cd", -0.01, 2.95, -2.92], ["Cd", -2.92, 2.95, -0.01]]}}}, "notes": {"on all the methods": ["Charges from +4 to −2 were calculated, in a supercell of 54 atoms whose images lie 12.5 Å apart. There, at one mean-value k-point, away from Γ, VASP relaxed 58 defect structures with PBEsol, and then, with r²SCAN, the best at each charge that the defect held. A relaxation stops, often at its first step in the second functional, once it is predicted to gain under 4 meV more in the first or 8 meV in the second (16 after its first step), and that gain is counted. One that runs out of steps may have up to 50 meV left. The size correction (after Kumagai and Oba) uses a static permittivity of 9.1. Of the structures in PBEsol, 28 began from random distortions, at charges of +3, +2, +1, 0 and −1. Where PBEsol left other forms near the best there, the lowest few were relaxed in r²SCAN too. That stage found no clearly lower state that is counted.", "An electron that might trap itself beside it wasn't sought.", "Only the nearest neighbours are listed, so longer bonds may be left out.", "Every value leaves out spin–orbit coupling, which in r²SCAN narrows the host's gap by 0.02 eV (1%).", "The host was relaxed with its symmetry kept. On a coarser k-mesh that both codes took, VASP's gap with the supercell's PAW files differs from our DFT code's in HSE06 by −0.006 eV (−0.3%), and in DD-RSH-CAM by +0.008 eV (+0.3%).", "DD-RSH-CAM's share of exact exchange comes from the electronic permittivity in r²SCAN, and wasn't made self-consistent. Fitted to the screening in the random-phase approximation on r²SCAN's bands, its inverse range is 1.23 Å⁻¹.", "The search can still miss a lower structure. In 91 settled defects of a random sample, twelve further random starting structures at each charge that they held lowered the least energy at some Fermi level by over 0.1 eV in 11, in r²SCAN's first supercell. The median of those falls was 0.4 eV (17% of the gap), and the largest 1.9 eV. Counting unstable charges too, 27 of 424 states fell by over 0.1 eV. This record's values include no such further random structures.", "To scale any error here, 0.1 eV is 4.7% of this crystal's gap in HSE06. The tests and other runs of ours that the methods' notes cite mostly used earlier builds of the programs."], "on r²SCAN": ["Aligned by the mean electrostatic potential, HSE06's valence-band top lies 0.39 eV below r²SCAN's, and its conduction-band bottom 0.19 eV above r²SCAN's, whose gap is 1.53 eV with the supercell's settings. Unless it is said below, a deep level stays put while those edges move, so its depth changes by that edge's shift.", "With r²SCAN, VASP also relaxed the states that are stable or nearly so in a larger supercell, of 128 atoms whose images lie 16.6 Å apart, and corrected them likewise. That changed their energies by −0.05 eV at +2, +0.02 eV at +1, 0.00 eV at 0 and −0.01 eV at −1. The results include those changes, while the structures and the relaxation that follows a capture are the first cell's. Any other charge takes the change of the nearest one that was repeated. Counting from the valence-band top, the first cell alone gave (+2/+1) at 0.77 eV; (+1/0) at 1.38 eV.", "No negative state was found to be stable in the gap (though the crossing (0/−1) lies only 0.10 eV inside the conduction band).", "At a charge of 0, with four unpaired electrons and 85% of the atoms' spin on one Ru, it has 4 S at 2.45 Å, where Cd had 4 S at 2.55 Å. At a charge of +1, with one unpaired electron and 82% of the atoms' spin on one Ru, it has 4 S at 2.30 to 2.34 Å, where Cd had 4 S at 2.55 Å. At a charge of +2, it has 4 S at 2.25 Å, where Cd had 4 S at 2.55 Å.", "The atoms then move, by 3.3 amu^½ Å in mass-weighted distance, and give 0.29 eV to phonons, so the emission peaks at 0.98 eV. Of that relaxation, 0.11 eV is the correction for the cell's size, mostly for the ions' polarisation beyond it. The motion and its forces are only those within the cell. By the forces that set off that motion, the phonons' mean energy is 42 meV, and so the Huang–Rhys factor is 6.8. That makes the band 0.26 eV wide at half its height in the cold, and 0.32 eV at 300 K. The two states' parabolas cross 0.84 eV up, which is the classical barrier to capture without light. Any error in HSE06's gap passes into these energies. The two charges' structures weren't found in matching places and orientations, and copies that are alike in the crystal can differ in energy in this supercell at its one k-point. So the final state was relaxed again from its copy nearest the initial structure, and ended 0.18 eV higher. The forces lead towards that copy, so the relaxation and distance above are to it. Stiff modes rule the phonons' mean energy, so the Huang–Rhys factor is a lower bound. This isn't the light of a transition within Ru's own d or f shells, which wasn't calculated. In our tests of an earlier version of this method in GaN, emission peaks were 0.15 to 0.9 eV too low, or 4 to 26% of its gap.", "Where Ru has a partly filled d or f shell, its levels are less sure, since r²SCAN misplaces such a shell. The spin isn't settled, since in the first supercell, with two unpaired electrons the charge of 0 lies only about 0.08 eV higher than with four.", "With the Fermi level at the valence-band top, the formation energy is 1.33 eV at a charge of +4. By these runs that charge is never stable, and in a larger cell the defect may not keep it.", "The size correction reaches 1.7 eV in the first supercell, so the energy at a charge of +3 is less sure.", "The chemical potentials rest on energies at 0 K in r²SCAN, by our DFT code, of the elements, the host and any competing phases, each relaxed within its symmetry and searched for lower magnetic states in small cells. Those phases were picked from lists of known and predicted crystals by earlier calculations and learned potentials' estimates, so one may have been missed. Unmeasured cells that seem to be only the host with a little of the guest weren't counted."], "on HSE06": ["Our DFT code then relaxed the perfect cell and eight of the defect's structures in HSE06, on the same lattice. The perfect cell's atoms hardly moved. The valence-band top is the perfect cell's highest level, moved by HSE06's step from its k-point to the true top, and the gap of 2.1 eV is HSE06's by our DFT code.", "At each structure's end our DFT code searched for a lower electronic state, with the net spin free. The atoms were held in that search, so it can miss a state that is lower only once they have moved. For the states that count it found none more than 0.03 eV lower.", "With r²SCAN, VASP also relaxed the states that are stable or nearly so in a larger supercell, of 128 atoms whose images lie 16.6 Å apart, and corrected them likewise. That changed their energies by −0.05 eV at +2, +0.02 eV at +1, 0.00 eV at 0 and −0.01 eV at −1. HSE06 wasn't run in that cell, and its energies at those charges are given the same changes. Any other charge takes the change of the nearest one that was repeated.", "As the Fermi level rises through the gap, the defect's charge goes from +2 to +1, then 0. (+2/+1) lies 0.73 eV above the valence-band top and 1.38 eV below the conduction-band bottom. (+1/0) lies 1.08 eV above the valence-band top and 1.03 eV below the conduction-band bottom. No negative state was found to be stable in the gap (though the crossing (0/−1) lies only 0.16 eV inside the conduction band).", "Counting from the valence-band top, the study from r²SCAN's energies, in the same gap, has (+2/+1) at 0.84 eV; (+1/0) at 1.36 eV.", "At a charge of 0, with four unpaired electrons and 77% of the atoms' spin on one Ru, it has 4 S at 2.47 Å, where Cd had 4 S at 2.55 Å. At a charge of +1, with one unpaired electron and 70% of the atoms' spin on one Ru, it has 4 S at 2.30 to 2.34 Å, where Cd had 4 S at 2.55 Å. At a charge of +2, it has 4 S at 2.25 Å, where Cd had 4 S at 2.55 Å.", "The defect's own relaxation in HSE06 gained 0.08 eV at +4, 0.03 eV at +3, 0.01 eV at +2, 0.00 eV at +1, 0.01 eV at 0 and 0.03 eV at −1.", "At a charge of +2 the defect can capture an electron from the conduction-band bottom, which frees 1.38 eV. The atoms then move, by 3.8 amu^½ Å in mass-weighted distance, and give 0.49 eV to phonons, so the emission peaks at 0.89 eV. Of that relaxation, 0.11 eV is the correction for the cell's size, mostly for the ions' polarisation beyond it. The motion and its forces are only those within the cell. By the forces that set off that motion, the phonons' mean energy is 31 meV, and so the Huang–Rhys factor is 16. That makes the band 0.29 eV wide at half its height in the cold, and 0.40 eV at 300 K. The two states' parabolas cross 0.41 eV up, which is the classical barrier to capture without light. Any error in HSE06's gap passes into these energies. Stiff modes rule the phonons' mean energy, so the Huang–Rhys factor is a lower bound. This isn't the light of a transition within Ru's own d or f shells, which wasn't calculated. This hybrid's light, as it's calculated here, wasn't checked against measurement.", "Where Ru has a partly filled d or f shell, its levels are less sure, since its starting structures and spins come from semilocal functionals, and a hybrid too can misplace such a shell."], "on DD-RSH-CAM": ["Our DFT code then relaxed the perfect cell and eight of the defect's structures in DD-RSH-CAM, on the same lattice. The perfect cell's atoms hardly moved. The valence-band top is the perfect cell's highest level, moved by DD-RSH-CAM's step from its k-point to the true top, and the gap of 2.7 eV is DD-RSH-CAM's by our DFT code. DD-RSH-CAM's share of exact exchange falls from 100% at short range to 18% at long range, which is the inverse of the crystal's electronic permittivity, and is half way between at 0.4 Å.", "At each structure's end our DFT code searched for a lower electronic state, with the net spin free. The atoms were held in that search, so it can miss a state that is lower only once they have moved. For the states that count it found none more than 0.03 eV lower.", "With r²SCAN, VASP also relaxed the states that are stable or nearly so in a larger supercell, of 128 atoms whose images lie 16.6 Å apart, and corrected them likewise. That changed their energies by −0.05 eV at +2, +0.02 eV at +1, 0.00 eV at 0 and −0.01 eV at −1. DD-RSH-CAM wasn't run in that cell, and its energies at those charges are given the same changes. Any other charge takes the change of the nearest one that was repeated.", "As the Fermi level rises through the gap, the defect's charge goes from +2 to +1, then 0. (+2/+1) lies 0.89 eV above the valence-band top and 1.79 eV below the conduction-band bottom. (+1/0) lies 0.90 eV above the valence-band top and 1.78 eV below the conduction-band bottom. No negative state was found to be stable in the gap (though the crossing (0/−1) lies only 0.12 eV inside the conduction band).", "Counting from the valence-band top, the study from r²SCAN's energies, in HSE06's gap of 2.1 eV, has (+2/+1) at 0.84 eV; (+1/0) at 1.36 eV.", "At a charge of 0, with four unpaired electrons and 82% of the atoms' spin on one Ru, it has 4 S at 2.49 Å, where Cd had 4 S at 2.55 Å. At a charge of +1, with one unpaired electron and 77% of the atoms' spin on one Ru, it has 4 S at 2.29 to 2.35 Å, where Cd had 4 S at 2.55 Å. At a charge of +2, it has 4 S at 2.24 Å, where Cd had 4 S at 2.55 Å.", "The defect's own relaxation in DD-RSH-CAM gained 0.12 eV at +4, 0.05 eV at +3, 0.01 eV at +2, 0.01 eV at +1, 0.03 eV at 0 and 0.08 eV at −1.", "At a charge of +2 the defect can capture an electron from the conduction-band bottom, which frees 1.79 eV. Its luminescence isn't settled, since too much of its relaxation depends on how the final state lies in the supercell. The atoms then move, by 3.3 amu^½ Å in mass-weighted distance. Any error in DD-RSH-CAM's gap passes into these energies. The two charges' structures weren't found in matching places and orientations, and copies that are alike in the crystal can differ in energy in this supercell at its one k-point. So the final state was relaxed again from its copy nearest the initial structure, and ended 0.30 eV lower.", "Where Ru has a partly filled d or f shell, its levels are less sure, since its starting structures and spins come from semilocal functionals, and a hybrid too can misplace such a shell.", "The charge +1 is stable by only 0.01 eV, which is within this method's error, so it may not be stable at all."]}, "run_times": ["HSE06 single point, with a search for lower states, in our DFT code, 2 runs (54 atoms): 304 to 2,044 s each on 8 vCPUs (Intel Xeon).", "HSE06 relaxation, with a search for lower states, in our DFT code, 10 runs (54 atoms): 259 to 5,746 s each on 8 vCPUs (AMD EPYC, Intel Xeon).", "HSE06 band edges of the host in our DFT code (2 atoms): 31 s on 16 vCPUs (Intel Xeon).", "DD-RSH-CAM single point, with a search for lower states, in our DFT code, 2 runs (54 atoms): 576 to 2,145 s each on 8 vCPUs (Intel Xeon).", "DD-RSH-CAM relaxation, with a search for lower states, in our DFT code, 10 runs (54 atoms): 289 to 9,713 s each on 8 vCPUs (AMD EPYC, Intel Xeon).", "DD-RSH-CAM band edges of the host in our DFT code (2 atoms): 38 s on 16 vCPUs (Intel Xeon).", "HSE06 single point of a reference in our DFT code, 2 runs (2 atoms): 22 to 35 s each on 8 vCPUs (AMD EPYC).", "r²SCAN single point, with a search for lower states, in our DFT code, 4 runs (54 atoms): 94 to 234 s each on 8 vCPUs (AMD EPYC, Intel Xeon).", "r²SCAN single point of a reference in our DFT code, 2 runs (2 atoms): 6 to 8 s each on 8 vCPUs (AMD EPYC, Intel Xeon).", "G₀W₀ of the host in our DFT code (2 atoms): 9 s on 16 vCPUs (AMD EPYC).", "G₀W₀ of a doped supercell in our DFT code (54 atoms): 88 s on 16 vCPUs (AMD EPYC)."]}